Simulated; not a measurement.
{"formula": "Sc2Pd8Te", "space_group": "P4/mmm", "property": "optical response and colour of a metal", "method": {"name": "r²SCAN", "program": "dft", "known_error": "In our tests on 21 metals, its reflectance near 633 nm missed the measured one by 4 percentage points in the median, but by 19 to 28 in copper, TiN and AuAl₂, and in an earlier test by 38 in VN."}, "notes": ["The spectrum is that of independent particles, without local fields or spin–orbit coupling. The free electrons' damping isn't calculated, but taken as 0.1 eV. The transitions between bands are smeared by 0.1 eV, and their lifetimes, which would smooth peaks and dips, are left out.", "A reflectance is a flat surface's at normal incidence, and the colour is that of its mirror reflection in daylight. They and ε are means over polarisations. The film is free-standing and has that mean ε, and the sunlight is AM1.5G. The sphere is far smaller than the wavelength, and a value for a range is a mean over photon energy. The dip is the lowest clear local minimum from 390 to 750 nm, and its place is only rough.", "The lowest plasmon is taken as the first energy at which ε₁ rises through zero with an ε₂ under 2, or under 5 if that zero is sharp. The strongest peak of energy loss can lie far higher. Over 8 eV ε₁ often grazes zero, so the plasmon can be many eV wide, and another zero could have counted. Its energy hasn't been tested against measurement."], "values": {"unscreened_plasma_energy_of_free_electrons_eV": 3.15, "least_unscreened_plasma_energy_over_polarisations_eV": 2.96, "polarisation_of_plasmon_and_onset": "along c", "lowest_plasmon_eV": 9.05, "interband_onset_eV": null, "reflectance_percent": {"450 nm": 56, "550 nm": 62, "633 nm": 57, "650 nm": 56}, "permittivity_at_633_nm": {"ε1": 6.2, "ε2": 30}, "dip_in_reflectance": {"wavelength_nm": 480, "reflectance_percent": 54}, "interband_ε2": {"0.5 eV": 11, "0.75 eV": 12, "1 eV": 27, "1.25 eV": 47, "1.5 eV": 38, "2 eV": 31, "3 eV": 18, "5 eV": 6.3}, "colour_CIELAB": {"L*": 82, "a*": -3, "b*": 4, "C*": 5}, "sunlight_absorbed_by_an_opaque_piece_percent": 42, "daylight_through_a_10_nm_film_percent": 15, "width_of_hyperbolic_range_eV": 0.0, "absorption_of_a_small_sphere_in_water_um2_per_um3": {"400 to 700 nm": 11, "700 to 1350 nm": 3.1}, "mean_interband_ε2_from_800_to_2500_nm": 28}, "structure": {"cell": {"a": 4.027, "c": 11.342}, "sites": [["Sc", "2g", 0, 0, 0.3313], ["Pd", "2e", 0, 0.5, 0.5], ["Pd", "2h", 0.5, 0.5, 0.3272], ["Pd", "4i", 0, 0.5, 0.1559], ["Te", "1c", 0.5, 0.5, 0]], "relaxed_in": "r²SCAN", "starting_structure": "a calculated one, made by putting other elements into a structure from the Materials Project or the Crystallography Open Database and relaxing it with the learned potential PET-OMat"}, "ground_state": {"method": "r²SCAN", "program": "dft", "energy_above_hull_meV_per_atom": 0, "magnetic_order": "none"}, "notes_on_the_results": {"notes": ["The free electrons' plasma energy is 3.15 eV (3.0 across c and 3.5 along c). The plasmon is given for light polarised along c, where the crystal conducts best. That polarisation's ε₁ first rises through zero at 0.58 eV, but with an ε₂ of 11 that is too damped to count as a plasmon. The lowest zero that is sharp, or has little loss, is the plasmon at 9.05 eV.", "Up to 8 eV, the mean ε₂ of the transitions between bands has a local peak of 47 at 1.2 eV. For light polarised along c, the ε₂ of the transitions between bands is already over 1 at 0.3 eV, the lowest energy that is looked at, so no onset is given. A clear window, in which it stays under 1 just above the plasmon, is looked for only where the plasmon lies under 5 eV.", "At 633 nm, depending on the polarisation, it reflects 54% across c and 63% along c, a contrast of 9 points.", "The absorption of a small sphere of it in water has no strong, clear peak between 0.5 and 5 eV, but rises to 84 μm² per μm³ by 5 eV. The sphere's plasmon needs ε₁ near −3.5 and a small ε₂.", "From 2.57 eV to 2.81 eV, ε₁ is negative for one polarisation and positive for another, and that is the widest of several such stretches. But to count as hyperbolic it has to be larger in size than ε₂ in both, and no such range is 0.05 eV wide. Within that stretch it comes nearest at 2.68 eV, where ε is 1.4 + 19i across c and −6.6 + 21i along c."]}, "run_times": {"this_property": ["r²SCAN single point with independent-particle optics (11 atoms, 324 k-points, 162-point k-mesh for the optics, 197 bands, k·p interpolation between the k-points): 3.3 min on 4 vCPUs (AMD EPYC)."]}}